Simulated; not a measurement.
{"conductor": "Mo (bcc)", "grain_boundary": "asymmetric 48.9° boundary (1 -4 0)/(-10 -2 7) (Σ51)", "guest": "C", "series": ["One C atom in each repeat of the asymmetric 48.9° boundary (1 -4 0)/(-10 -2 7) (Σ51) of Mo (bcc)"], "method_of_the_energies": "Plane-wave PAW DFT in our DFT code, at 0 K, without vibrations or spin–orbit coupling. The periodic cell has 257 atoms, and two boundaries about 17 Å apart, which an inversion makes alike. r²SCAN relaxed its atoms (to 0.015 eV/Å, on a coarser mesh, and without the program's test for saddles) and its third vector. The energies are single points on a mesh of 16 k-points in the whole zone, in a single layer along the normal, with a Gaussian smearing of 0.15 eV extrapolated to none, and with the search for lower electronic states on. Those in PBEsol and RPBE are on r²SCAN's structures, scaled evenly to each method's own bulk volume. The plane waves fade out smoothly around 540 eV in r²SCAN, 510 eV in PBEsol and 510 eV in RPBE. The segregation energy is the cost of moving the guest to the boundary from the perfect crystal, so a negative one favours the boundary. In the perfect crystal the guest has the lowest of 2 forms that r²SCAN relaxed, in holes that a learned potential proposed or in an atom's place. That cell is fixed, and has 144 sites and 64 k-points. Any of the host's atoms that are gained or lost count at the bulk's energy. The clean boundary has the same cutoffs and k-points.", "method_of_the_resistance": "Landauer transmission at zero bias between two semi-infinite perfect crystals, from plane-wave PAW DFT in our DFT code, in r²SCAN, PBEsol and LAK (the meta-GGA of Lebeda, Aschebrock and Kümmel), all on one structure. The junction's potential comes from a slab of 364 atoms, with about 15 Å or more of each crystal, k-points that span 38 Å or more, a Gaussian smearing of 0.1 eV and no search for lower electronic states. Each crystal's potential comes from a bulk run of its own. The plane waves fade out smoothly around 540 eV in r²SCAN, 510 eV in PBEsol and 570 eV in LAK. The conductance per area, G, is averaged over the electrons' energies at 300 K, with the atoms at rest, and is summed over 42 inequivalent k-points in r²SCAN, on a fixed mesh of 10×8. With G₁ and G₂ the perfect crystals' ballistic conductances, the specific resistance is 1/G − (1/G₁ + 1/G₂)/2, a formula that takes the arriving electrons' directions to be randomised. 1 fΩ m² is 10⁻¹⁵ Ω m². The junction is one boundary of the periodic cell, cut midway to the next on each side, and not relaxed again. The program's second, refined self-consistent run was left out.", "structure_found_by": "The clean boundary is the lowest that r²SCAN relaxed after a search on learned potentials. The learned potential PET-MAD relaxed one C atom in each of 209 of the boundary's holes, which gave 123 unlike sites that lie within 4 Å of its plane and beside a disturbed atom. This series takes that potential's three lowest, and others spread evenly over its ranks. This one was number 24 from the lowest, and r²SCAN relaxed it, with no annealing. The guests repeat with the cell.", "tests": "For three lone O and C atoms at such boundaries in Ru and Cu, finer meshes at the boundary changed the segregation energy by at most 0.025 eV (2.5%). A finer sum over k-points, with 15 Å of each crystal in place of 11, changed the added resistance by at most 3% of itself. Thicker grains weren't tested with a guest. Without one, grains about 1.7 times as thick changed the resistance by 7% in MoSi2, by 4% in Cu and by under 2% in seven other conductors. On 15 ordered grain boundaries in 11 conductors, 25 Å of each crystal in the slab changed the resistance by at most 0.5%. As a second code, SIESTA with TBtrans repeated 21 of our smaller general boundaries and faults in PBEsol, on the same structures and by the same formula. Of those, 9 had guests, and all were drawn at random. Our DFT code's whole resistance differed from SIESTA's by a median 0.9%, and by at most 19%.", "lab_check": "We found no usable measurement of what a known amount of an impurity adds to a boundary's resistance. On elemental metals' clean boundaries this method missed its lab check, as in earlier studies, since real polycrystals resisted up to several times as much. These energies haven't been compared with measurements.", "geometry": {"chosen": "At random, from the boundaries with unlike planes on the two sides that fit a small periodic cell, are turned by over 15° and lie over 10° from a symmetric one, leaving out those near Σ3 to Σ11. It stands for a general boundary, but isn't a draw from a real film's.", "lower grain": {"plane": "(1 -4 0)", "along_x": "[0 0 -1]"}, "upper grain": {"plane": "(-10 -2 7)", "along_x": "[-1 -2 -2]"}, "disorientation_deg": 48.9, "that_smallest_equivalent_rotation's_axis_from_the_boundary's_normal_deg": 46, "sigma": 51, "largest_strain_of_either_grain_in_the_plane_percent": 0.0, "r²SCAN_lattice_constants_A": [3.151, 3.151, 3.151]}, "guests_per_nm2": 0.81, "segregation_energy_eV": {"r²SCAN": -1.83, "PBEsol": -1.8, "RPBE": -1.68}, "resistance": {"r²SCAN": {"specific_resistance_fOhm_m2": 1.03, "conductance_per_fOhm_m2": 0.5385, "perfect_crystal's_ballistic_conductance_per_fOhm_m2": {"lower grain": 1.24, "upper grain": 1.18}, "percent_of_channels_reflected": {"lower grain": 56.7, "upper grain": 54.5}, "percent_that_must_reflect_for_want_of_a_channel_at_the_same_wavevector_of_this_cell": {"lower grain": 9.0, "upper grain": 4.0}, "change_in_the_resistance_on_every_other_k_point_percent": -0.8}, "PBEsol": {"specific_resistance_fOhm_m2": 0.991, "conductance_per_fOhm_m2": 0.5589, "perfect_crystal's_ballistic_conductance_per_fOhm_m2": {"lower grain": 1.28, "upper grain": 1.22}, "percent_of_channels_reflected": {"lower grain": 56.5, "upper grain": 54.3}, "percent_that_must_reflect_for_want_of_a_channel_at_the_same_wavevector_of_this_cell": {"lower grain": 9.0, "upper grain": 4.0}, "change_in_the_resistance_on_every_other_k_point_percent": -0.1}, "LAK": {"specific_resistance_fOhm_m2": 1.08, "conductance_per_fOhm_m2": 0.5162, "perfect_crystal's_ballistic_conductance_per_fOhm_m2": {"lower grain": 1.2, "upper grain": 1.14}, "percent_of_channels_reflected": {"lower grain": 56.8, "upper grain": 54.8}, "percent_that_must_reflect_for_want_of_a_channel_at_the_same_wavevector_of_this_cell": {"lower grain": 9.0, "upper grain": 4.0}, "change_in_the_resistance_on_every_other_k_point_percent": -0.6}}, "its_range_across_methods_as_percent_of_their_mean": 8.7, "resistivity_that_one_such_boundary_across_a_line_every_10_nm_would_add_uOhm_cm": {"r²SCAN": 10.3, "PBEsol": 9.91, "LAK": 10.8}, "the_clean_boundary": {"r²SCAN_energy_J_m2": 2.24, "specific_resistance_fOhm_m2": {"r²SCAN": 1.02, "PBEsol": 0.982, "LAK": 1.07}}, "added_resistance": {"fOhm_m2": {"r²SCAN": 0.014, "PBEsol": 0.009, "LAK": 0.015}, "as_percent_of_the_clean": {"r²SCAN": 1.3, "PBEsol": 0.9, "LAK": 1.4}, "agreement": "It's within our margin of 1.5% in every method.", "fOhm_m2_on_every_other_k_point": {"r²SCAN": -0.002, "PBEsol": -0.004, "LAK": 0.002}}, "the_boundary": {"about": "In r²SCAN, against the perfect crystal with as many atoms. An atom is disturbed if its dozen or so nearest neighbours lie, as a root mean square, over 0.27 Å from their places on either side. Those counts, the distances and the holes are of the host's atoms alone. A guest's neighbours reach to 1.25 times its shortest bond to another element, allowing for the atoms' sizes.", "guests": [{"height_over_the_boundary's_plane_A": -0.7, "neighbours_A": [["Mo", 2.05], ["Mo", 2.05], ["Mo", 2.13], ["Mo", 2.18], ["Mo", 2.21], ["Mo", 2.23]], "Voronoi_volume_A3": 10.3, "Bader_charge_e": -1.5}], "the_guest_in_the_bulk": {"sort": "an added atom", "neighbours_A": [["Mo", 1.95], ["Mo", 1.95], ["Mo", 2.18], ["Mo", 2.18], ["Mo", 2.18], ["Mo", 2.18]], "Voronoi_volume_A3": 9.2, "Bader_charge_e": -1.56}, "farthest_that_a_host_atom_moved_A": 0.42, "with_the_guests": {"repeat's_area_A2": 122.8, "excess_volume_A3_per_A2": 0.3, "disturbed_atoms_per_nm2": 34.2, "thickness_of_their_layer_A": 6.3, "change_in_pairs_within_3.8_A_per_nm2": {"Mo–Mo": -13.0}, "shortest_distances_A": {"Mo–Mo": {"here": 2.42, "in_the_bulk": 2.73}}, "roomiest_hole's_distance_to_its_atoms_A": {"here": 2.2, "in_the_bulk": 1.76}}, "clean": {"repeat's_area_A2": 122.8, "excess_volume_A3_per_A2": 0.25, "disturbed_atoms_per_nm2": 34.2, "thickness_of_their_layer_A": 6.2, "change_in_pairs_within_3.8_A_per_nm2": {"Mo–Mo": -9.0}, "shortest_distances_A": {"Mo–Mo": {"here": 2.43, "in_the_bulk": 2.73}}, "roomiest_hole's_distance_to_its_atoms_A": {"here": 2.2, "in_the_bulk": 1.76}}}, "structure": {"repeat_in_the_plane_A": [[9.4523, 0.0, 0.0], [0.0, 12.991, 0.0]], "lower_crystal": {"fills_the_heights_below_A": 0.0, "vectors_A": [[-3.1508, 0.0, 0.0], [0.0, -12.991, 0.0], [1.5754, -4.9671, 0.3821]], "atoms_A": [["Mo", 5.514, 8.979, -0.191]]}, "atoms_between_A": [["Mo", 3.935, 4.013, 0.18], ["Mo", 7.087, 4.015, 0.189], ["Mo", 0.784, 4.012, 0.191], ["Mo", 2.364, 12.035, 0.57], ["Mo", 8.666, 12.035, 0.574], ["Mo", 5.515, 12.033, 0.582], ["Mo", 0.786, 7.071, 0.945], ["Mo", 3.94, 7.07, 0.958], ["Mo", 7.091, 7.067, 0.974], ["Mo", 2.361, 2.102, 1.326], ["Mo", 5.512, 2.101, 1.34], ["Mo", 8.659, 2.1, 1.344], ["Mo", 3.94, 10.127, 1.713], ["Mo", 0.789, 10.124, 1.713], ["Mo", 7.088, 10.122, 1.736], ["Mo", 2.361, 5.162, 2.077], ["Mo", 5.514, 5.156, 2.11], ["Mo", 8.661, 5.153, 2.12], ["Mo", 3.94, 0.186, 2.484], ["Mo", 0.782, 0.187, 2.487], ["Mo", 7.088, 0.19, 2.489], ["Mo", 8.665, 8.212, 2.866], ["Mo", 2.376, 8.217, 2.868], ["Mo", 5.521, 8.205, 2.894], ["Mo", 3.936, 3.254, 3.229], ["Mo", 7.083, 3.254, 3.244], ["Mo", 0.774, 3.248, 3.248], ["Mo", 8.658, 11.276, 3.624], ["Mo", 2.369, 11.274, 3.63], ["Mo", 5.515, 11.271, 3.655], ["Mo", 0.778, 6.312, 3.988], ["Mo", 3.952, 6.3, 4.017], ["Mo", 7.085, 6.297, 4.062], ["Mo", 2.346, 1.34, 4.364], ["Mo", 5.512, 1.337, 4.378], ["Mo", 8.654, 1.329, 4.402], ["Mo", 0.8, 9.372, 4.734], ["Mo", 3.947, 9.365, 4.748], ["Mo", 7.077, 9.359, 4.79], ["Mo", 2.359, 4.4, 5.059], ["Mo", 5.508, 4.417, 5.181], ["Mo", 8.639, 4.411, 5.191], ["Mo", 0.793, 12.465, 5.532], ["Mo", 7.082, 12.442, 5.547], ["Mo", 3.95, 12.424, 5.552], ["Mo", 2.401, 7.435, 5.884], ["Mo", 8.625, 7.462, 5.923], ["Mo", 5.544, 7.409, 6.003], ["Mo", 3.949, 2.457, 6.214], ["Mo", 7.059, 2.481, 6.231], ["Mo", 0.671, 2.482, 6.317], ["Mo", 8.693, 10.545, 6.576], ["Mo", 2.365, 10.58, 6.708], ["Mo", 5.426, 10.505, 6.721], ["Mo", 0.822, 5.615, 6.963], ["Mo", 3.95, 5.588, 7.11], ["Mo", 7.148, 5.506, 7.281], ["Mo", 2.448, 0.604, 7.387], ["Mo", 5.465, 0.65, 7.52], ["Mo", 8.707, 0.54, 7.522], ["Mo", 0.823, 8.499, 7.646], ["Mo", 3.914, 8.557, 7.742], ["Mo", 2.363, 3.584, 7.835], ["Mo", 6.981, 8.637, 7.885], ["C", 0.85, 10.638, 8.086], ["Mo", 5.337, 3.588, 8.144], ["Mo", 6.839, 11.716, 8.438], ["Mo", 7.768, 2.673, 8.754], ["Mo", 8.779, 7.026, 9.003], ["Mo", 0.197, 4.564, 9.249], ["Mo", 8.729, 10.097, 9.277], ["Mo", 1.425, 12.251, 9.349], ["Mo", 0.885, 1.964, 9.361], ["Mo", 2.511, 6.915, 9.454], ["Mo", 2.106, 9.652, 9.645], ["Mo", 4.092, 11.993, 9.71], ["Mo", 3.61, 1.619, 9.748], ["Mo", 5.207, 6.602, 9.935], ["Mo", 3.131, 4.376, 9.992], ["Mo", 4.765, 9.283, 10.061], ["Mo", 6.217, 1.195, 10.378], ["Mo", 5.736, 3.935, 10.578], ["Mo", 6.761, 11.513, 10.882], ["Mo", 7.225, 8.777, 10.908], ["Mo", 7.699, 6.075, 11.033], ["Mo", 8.814, 0.78, 11.124], ["Mo", 8.305, 3.454, 11.174], ["Mo", 0.437, 8.424, 11.416], ["Mo", 9.416, 11.155, 11.468], ["Mo", 0.939, 5.812, 11.55], ["Mo", 1.499, 3.098, 11.728], ["Mo", 2.054, 0.448, 11.767], ["Mo", 2.596, 10.782, 11.921], ["Mo", 3.099, 8.061, 11.991], ["Mo", 3.594, 5.465, 12.2], ["Mo", 4.133, 2.703, 12.326], ["Mo", 4.631, 0.078, 12.363], ["Mo", 5.145, 10.371, 12.571], ["Mo", 5.663, 7.69, 12.676], ["Mo", 6.203, 5.03, 12.89], ["Mo", 6.731, 2.308, 12.986], ["Mo", 7.262, 12.685, 13.123], ["Mo", 7.805, 9.958, 13.286], ["Mo", 8.324, 7.306, 13.377], ["Mo", 8.853, 4.62, 13.516], ["Mo", 9.381, 1.937, 13.606], ["Mo", 0.46, 12.289, 13.748], ["Mo", 0.993, 9.578, 13.858], ["Mo", 1.491, 6.931, 13.976], ["Mo", 2.021, 4.254, 14.11], ["Mo", 2.552, 1.572, 14.228], ["Mo", 3.072, 11.901, 14.348], ["Mo", 3.589, 9.224, 14.47], ["Mo", 4.106, 6.563, 14.616], ["Mo", 4.635, 3.873, 14.749], ["Mo", 5.159, 1.194, 14.875], ["Mo", 5.685, 11.522, 14.987], ["Mo", 6.206, 8.844, 15.129], ["Mo", 6.742, 6.172, 15.261], ["Mo", 7.271, 3.482, 15.396], ["Mo", 7.8, 0.812, 15.521], ["Mo", 8.326, 11.131, 15.647], ["Mo", 8.852, 8.457, 15.784], ["Mo", 9.379, 5.785, 15.903], ["Mo", 0.45, 3.104, 16.038], ["Mo", 0.978, 0.432, 16.157], ["Mo", 1.495, 10.754, 16.285], ["Mo", 2.02, 8.08, 16.411], ["Mo", 2.543, 5.403, 16.535]], "upper_crystal": {"fills_the_heights_above_A": 16.598, "vectors_A": [[9.4523, 0.0, 0.0], [0.0, 12.991, 0.0], [0.5251, -2.6746, 0.1274]], "atoms_A": [["Mo", 2.543, 5.403, 16.535]]}}, "run_times": ["relaxations of the guest in the boundary's holes, on the learned potential PET-MAD (257 atoms): 922 s on 32 vCPUs (AMD EPYC).", "r²SCAN relaxation of the boundary with its guest, in our DFT code (257 atoms): 19 s on one H200.", "r²SCAN single points of the grains' perfect crystals, in our DFT code, 2 runs (1 atoms): 8 to 14 s each on one H200.", "r²SCAN relaxation of the clean boundary, in our DFT code (255 atoms): 17 s on one H200.", "relaxations of the guest in the perfect crystal's holes, on the learned potential PET-MAD (145 atoms): 44 s on 32 vCPUs (AMD EPYC).", "r²SCAN relaxation of the guest in the perfect crystal, in our DFT code, 2 runs (144 to 145 atoms): 14 to 24 s each on one H200.", "r²SCAN single point of the perfect supercell, in our DFT code, 2 runs (144 atoms): 8 to 79 s each on one H200.", "r²SCAN single point of the guest in the perfect crystal, in our DFT code (145 atoms): 89 s on one H200.", "PBEsol relaxation of the bulk, in our DFT code (1 atoms): 7 s on 16 vCPUs (AMD EPYC).", "PBEsol single point of the guest in the perfect crystal, in our DFT code (145 atoms): 55 s on one H200.", "PBEsol single point of the perfect supercell, in our DFT code (144 atoms): 38 s on one H200.", "RPBE relaxation of the bulk, in our DFT code (1 atoms): 9 s on 16 vCPUs (AMD EPYC).", "RPBE single point of the guest in the perfect crystal, in our DFT code (145 atoms): 60 s on one H100.", "RPBE single point of the perfect supercell, in our DFT code (144 atoms): 38 s on one H200.", "r²SCAN single point of the bicrystal with its guests, in our DFT code (257 atoms): 164 s on one H200.", "PBEsol single point of the bicrystal with its guests, in our DFT code (257 atoms): 80 s on one H200.", "PBEsol single points of the grains' perfect crystals, in our DFT code (1 atoms): 10 s on one H200.", "RPBE single point of the bicrystal with its guests, in our DFT code (257 atoms): 73 s on one H200.", "RPBE single points of the grains' perfect crystals, in our DFT code (1 atoms): 11 s on one H200.", "r²SCAN single point of the bicrystal, in our DFT code (255 atoms): 132 s on one H200.", "PBEsol single point of the bicrystal, in our DFT code (255 atoms): 97 s on one H200.", "RPBE single point of the bicrystal, in our DFT code (255 atoms): 71 s on one H200.", "r²SCAN transmission in our DFT code, 2 runs (363 to 364 atoms): 371 to 380 s each on one H200.", "PBEsol transmission in our DFT code, 2 runs (363 to 364 atoms): 322 to 323 s each on one H200.", "LAK transmission in our DFT code, 2 runs (363 to 364 atoms): 389 to 399 s each on one H200.", "r²SCAN relaxation of the boundary with its guests taken out again, in our DFT code (255 atoms): 22 s on one H200."]}